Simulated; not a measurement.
{"title": "Selective deposition: the packing of a layer of BuCHCH₂ [1-hexene] on bare Ru(0001)", "series": [{"series": "Selective deposition: a layer of BuCHCH₂ [1-hexene] on each surface", "what_changes": "the surface"}, {"series": "Selective deposition: a layer of each inhibitor on bare Ru(0001)", "what_changes": "the inhibitor"}], "layer": "a layer of C₆H₁₁ from BuCHCH₂, held by C–Ru bonds", "equation": "BuCHCH₂ → C₆H₁₁* + ½ H₂", "notation": "A star marks what is bound to the surface.", "method": {"slab": "The slab was cut from the bulk crystal, with 4 atomic layers. The lowest 2 are held at the bulk's places. Its pattern was then repeated in a wider cell. For this record DFT relaxed all but the 50 held atoms of the slab's 100 (Ru₁₀₀), in a periodic cell of 13.49 by 13.49 Å at 120° (1.57 nm²) that is 27.5 Å high.", "dft": "Plane-wave PAW DFT, with a cutoff of 510 eV (around which the plane waves fade out), a 2×2 mesh of k-points shifted from Γ by 0.5 and 0.5 of a step, Gaussian smearing of 0.2 eV and a dipole correction. Each gas is one molecule in a box, at the same cutoff. Structures were converged on r²SCAN+rVV10's own forces, nearly always to 0.04 eV/Å, and to 0.1 unless a doubt says otherwise, by our optimiser, in which a learned potential only chooses the next point. Each energy is then a single point with a search for lower electronic states, magnetic ones included. The values in optB88-vdW, rev-vdW-DF2 and RPBE are such single points on r²SCAN+rVV10's structures, and not those methods' own minima or saddles. RPBE has no dispersion term, so can put a state that dispersion binds, as it does a large adsorbed molecule, far too high.", "form": "Its form is the product of a first reaction on the clean face: scission of one of its C–H bonds. Our rule on r²SCAN+rVV10's rates picked it as the likeliest to last, of the forms that were calculated. The hydrogen that it leaves on the face is taken to go as H₂, with no barrier calculated. The fragment may well go on to lose more, which this layer leaves out.", "search": "Molecules were added one at a time, from 789 starts in all, which the potential PET-MAD (PET-MAD-S 1.6, learned from r²SCAN without spin), with D3(BJ) added, relaxed and ranked. The molecules could change their sites, and evenly spaced starts were tried too. The best were also annealed from 450 K with a second learned potential. At each listed coverage DFT took a few steps from the best few of each search, and relaxed the lowest. A lower packing may exist."}, "known_errors": ["This method's transition states missed our check against measurements: r²SCAN+rVV10 put 18 of 19, mostly of small molecules on silicon and metals, lower against the gas than experiments do, and was off by 0.38 eV on average (76% of their mean size, or 3.7 decades in a rate at 250 °C), and rev-vdW-DF2 by 0.30 eV (59%). A second check judged r²SCAN+rVV10's mean errors by pass marks that we fixed beforehand. Its measurements are mostly of small molecules, and its desorptions mostly of weakly bound ones, near 200 K. The 55 free-energy barriers to desorption from metals were 22% off, mostly too high, which passes, but is no better than guessing one value for all (rev-vdW-DF2 was 30% off, mostly too low, and misses). Without Au and Ag r²SCAN+rVV10's error is 32%, which would miss. The 31 on bare oxides and graphite were 18% off, which passes (rev-vdW-DF2 was 29% off, and misses). The 20 prefactors of desorption were 1.5 decades off, mostly too high, which only just passes, but is no better than guessing one value for all. The 16 free-energy barriers to a first reaction on metals were 26% off, mostly too low, which misses (rev-vdW-DF2 was 26% off, mostly too low, and misses). The 14 free-energy barriers to a layer's decomposition on metals were 51% off, mostly too high, which misses, and is no better than guessing one value for all (rev-vdW-DF2 was 50% off, and misses). The worst was four times too high, in a perfect layer that left its fragments no free site, and 3 more layers gave no value. The 10 chances that a precursor reacts at a collision were 4.2 decades off, too high in 8, which misses, and is no better than guessing one value for all (rev-vdW-DF2 was 4.0 decades off, too high in 8, and misses). About half of those references are our estimates from the dose that saturates a face, whereas the calculation is for its best site. The 12 chances that H₂ or CH₄ reacts at a collision with a metal were 1.6 decades off, too high in 12, which passes (rev-vdW-DF2 was 1.0 decades off, too high in 10, and passes). The 43 full layers' densities were 27% off, which misses. On metals the outcome was right for 42 of 43 molecules that react on heating, and 18 of 27 that leave whole, which misses. Another 5 of its slowest cases hadn't ended. No rate was checked for a precursor of Mo, Ru or Hf, on a native oxide, or for any precursor on a layer.", "Of 30 random early layers that were searched again, twice as hard and from another seed, 28 (nine on conductors) were compared in r²SCAN+rVV10, as the other two had since been given another form. The full layer's count changed in 10 (36%), by one molecule in seven and by two in three, so its density is rough. At the same coverage the mean energy of adding moved by 0.05 eV on average (4% of its mean size), either way. The first molecule's moved by over 0.1 eV in five, and by 0.69 eV (32%) at most.", "Every molecule takes one form, that of the first on the clean face, and counts only if it lies about as close to the face as that. Later reactions, such as further bonds to the face or cross-links, are left out, as are the barriers to adding each molecule. The cell holds a whole number of molecules, so the density comes in steps of 0.63 per nm². A real layer has disorder and gaps that so small a cell can't show.", "Energies are electronic ones, extrapolated to no smearing, with no zero-point, thermal or entropy terms and no spin–orbit coupling. They hold for this slab and coverage, and the slab's size wasn't varied for this case.", "These are calculated steps on ideal slabs, and no forecast of whether or where a film grows, even where the methods agree. A rule that we built on such steps called 22 of 50 published cases of selective deposition rightly (44%), where always saying “no selectivity” gets 25."], "coverages": {"about": "An energy of adding is the equation's, for each molecule that was added since the row before, and is negative where that is favourable. Heights are those of each molecule's top atom above the clean face's four highest heavy atoms. The hidden share and the widest opening (a circle's diameter) are of the molecules' van der Waals spheres, seen from straight above. The spacing is the mean distance to the nearest molecule's foot. Charges are Bader's, for each molecule's largest fragment. All but the energies are r²SCAN+rVV10's.", "in_order": [{"molecules": 0, "per_nm2": 0.0, "dipole_e_Å": 0.04, "work_function_eV": 5.14}, {"molecules": 1, "per_nm2": 0.6, "energy_of_adding_eV": {"r²SCAN+rVV10": -1.88, "rev-vdW-DF2": -1.56, "optB88-vdW": -1.45, "RPBE": 0.03}, "bonds_to_the_face": {"C–Ru": {"for_each_molecule": 4.0, "mean_Å": 2.14}}, "spacing_Å": 13.5, "hidden_share": 0.24, "widest_opening_Å": 8.6, "charge_e": -0.49, "dipole_e_Å": 0.59, "work_function_eV": 4.5}, {"molecules": 2, "per_nm2": 1.3, "bonds_to_the_face": {"C–Ru": {"for_each_molecule": 4.0, "mean_Å": 2.14}}, "heights_Å": [4.5], "spacing_Å": 5.8, "hidden_share": 0.48, "widest_opening_Å": 8.1, "charge_e": -0.52, "dipole_e_Å": 0.94, "work_function_eV": 4.09}, {"molecules": 3, "per_nm2": 1.9, "bonds_to_the_face": {"C–Ru": {"for_each_molecule": 4.0, "mean_Å": 2.14}}, "heights_Å": [4.5, 4.6], "spacing_Å": 5.2, "hidden_share": 0.71, "widest_opening_Å": 4.0, "charge_e": -0.55, "dipole_e_Å": 1.17, "work_function_eV": 3.82}, {"molecules": 4, "per_nm2": 2.5, "bonds_to_the_face": {"C–Ru": {"for_each_molecule": 4.0, "mean_Å": 2.14}}, "heights_Å": [4.5, 5.0, 5.0, 5.5], "spacing_Å": 5.1, "hidden_share": 0.87, "widest_opening_Å": 1.8, "charge_e": -0.55, "dipole_e_Å": 1.2, "work_function_eV": 3.77}, {"molecules": 5, "per_nm2": 3.2, "bonds_to_the_face": {"C–Ru": {"for_each_molecule": 4.0, "mean_Å": 2.15}}, "heights_Å": [5.0, 5.5, 6.5, 6.6, 7.4], "spacing_Å": 4.2, "hidden_share": 0.91, "widest_opening_Å": 1.8, "charge_e": -0.51, "dipole_e_Å": 1.28, "work_function_eV": 3.68}, {"molecules": 6, "per_nm2": 3.8, "bonds_to_the_face": {"C–Ru": {"for_each_molecule": 4.0, "mean_Å": 2.15}}, "heights_Å": [4.7, 5.6, 6.4, 7.0, 7.0, 7.3], "spacing_Å": 4.6, "hidden_share": 0.97, "widest_opening_Å": 0.8, "charge_e": -0.52, "dipole_e_Å": 1.31, "work_function_eV": 3.64}, {"molecules": 7, "is": "the full layer", "bonds_to_the_face": {"C–Ru": {"for_each_molecule": 4.0, "mean_Å": 2.17}}, "heights_Å": [7.1, 7.2, 7.2, 7.3, 7.6, 8.1, 8.1], "spacing_Å": 3.9, "hidden_share": 0.95, "widest_opening_Å": 1.5, "charge_e": -0.49, "dipole_e_Å": 1.34, "work_function_eV": 3.59}, {"molecules": 8, "per_nm2": 5.1, "is": "one more than the full layer", "bonds_to_the_face": {"C–Ru": {"for_each_molecule": 3.9, "mean_Å": 2.16}}, "heights_Å": [7.0, 7.1, 7.3, 7.6, 7.8, 7.9, 8.1, 8.2], "spacing_Å": 3.4, "hidden_share": 0.98, "widest_opening_Å": 0.6, "charge_e": -0.48, "dipole_e_Å": 1.51, "work_function_eV": 3.39}]}, "full_layer": {"criterion": "By our own criterion the layer is full once further molecules would each gain over 1.6 eV less than the first, on average. That is, roughly and within bounds of our own, how much more weakly a molecule could bind and still be taken up and stay at 200 °C.", "molecules": 7, "count_by_each_method_among_the_listed_coverages": {"r²SCAN+rVV10": 8, "rev-vdW-DF2": 8, "optB88-vdW": 8, "RPBE": 7}}, "values": [{"quantity": "the energy of adding the first molecule", "eV": {"r²SCAN+rVV10": -1.88, "rev-vdW-DF2": -1.56, "optB88-vdW": -1.45, "RPBE": 0.03}, "agreement": "The slab's 3 methods with dispersion agree on the sign, and span 0.43 eV, or 23% of r²SCAN+rVV10's value."}, {"quantity": "the mean energy of adding a molecule, up to the full layer", "eV": {"r²SCAN+rVV10": -1.49, "rev-vdW-DF2": -1.29, "optB88-vdW": -1.27, "RPBE": 0.13}, "agreement": "The slab's 3 methods with dispersion agree on the sign, and span 0.22 eV, or 15% of r²SCAN+rVV10's value. RPBE, without dispersion, has the opposite sign to r²SCAN+rVV10."}], "notes": ["On a 3×3 mesh of k-points, r²SCAN+rVV10 moves the first molecule's energy by +0.04 eV (2%).", "On a 3×3 mesh of k-points, r²SCAN+rVV10 moves the full layer's mean energy by +0.02 eV (2%)."], "structure": {"about": "The full layer as r²SCAN+rVV10 relaxed it, in Å, without the hydrogens on carbon. The vacuum lies along +z.", "cell_in_the_plane": [[13.49, 0.0], [-6.74, 11.68]], "molecules": ["C 2.62 6.26 13.78; C 1.50 5.82 14.53; C 1.52 4.62 15.45; C 2.03 4.94 16.86; C 1.97 3.74 17.79; C 2.45 4.07 19.20", "C 9.37 -2.40 13.89; C 8.24 -1.94 14.61; C 8.30 -0.79 15.57; C 8.21 -1.20 17.04; C 9.18 -2.30 17.47; C 9.13 -2.51 18.98", "C 3.99 -2.40 13.88; C 2.87 -1.95 14.61; C 2.94 -0.85 15.62; C 2.97 -1.41 17.05; C 4.20 -2.27 17.32; C 4.21 -2.86 18.72", "C 6.87 11.87 13.86; C 5.99 12.70 14.59; C 5.21 12.18 15.77; C 6.11 12.11 17.00; C 5.38 11.79 18.30; C 6.33 11.73 19.49", "C 6.87 7.14 13.85; C 5.95 7.87 14.63; C 5.18 7.25 15.76; C 5.86 7.58 17.09; C 5.25 6.84 18.27; C 5.80 7.33 19.61", "C 5.25 1.55 13.77; C 5.17 2.74 14.54; C 6.25 3.16 15.51; C 5.86 2.95 16.97; C 5.54 1.50 17.31; C 5.29 1.28 18.80", "C -2.68 6.26 13.76; C -3.70 5.69 14.58; C -3.38 4.53 15.48; C -2.69 4.99 16.77; C -2.25 3.84 17.66; C -1.59 4.30 18.95"], "atoms_of_the_face_that_they_are_bonded_to": "Ru 12.13 0.81 12.39; Ru 6.75 0.79 12.33; Ru 3.98 0.79 12.37; Ru 1.35 0.78 12.35; Ru 5.39 3.15 12.36; Ru 9.44 5.42 12.38; Ru 6.75 5.44 12.30; Ru 4.02 5.44 12.32; Ru 1.31 5.43 12.36; Ru -1.34 5.42 12.30; Ru 8.03 7.77 12.31; Ru 5.43 7.80 12.37; Ru 2.69 7.84 12.48; Ru -2.69 7.83 12.47; Ru 6.74 10.16 12.30; Ru 4.02 10.13 12.32; Ru 1.34 10.13 12.37; Ru -1.35 10.09 12.29; Ru -4.03 10.11 12.37"}, "run_times": ["search for a layer's packing with the learned potential PET-MAD and D3(BJ), 11 runs (117 to 287 atoms): 442 to 1,658 s each on 32 vCPUs (AMD EPYC).", "r²SCAN+rVV10 relaxation, with the learned potential PET-MAD choosing the steps, 4 runs (100 to 219 atoms): 84 to 1,520 s each on 16 vCPUs (Intel Xeon).", "r²SCAN+rVV10 single point, with a search for lower electronic states, 14 runs (100 to 270 atoms): 1,366 to 4,967 s each on 16 vCPUs (AMD EPYC, Intel Xeon).", "anneals by molecular dynamics, and relaxations with a learned potential, and not DFT, 10 runs (117 to 270 atoms): 124 to 222 s each on one shared H100.", "r²SCAN+rVV10 start of a relaxation, with the learned potential PET-MAD choosing the steps, 49 runs (117 to 270 atoms): 191 to 3,270 s each on 16 vCPUs (AMD EPYC, Intel Xeon).", "r²SCAN+rVV10 relaxation of a molecule in the DFT code, with the learned potential PET-MAD choosing the steps, 2 runs (2 to 18 atoms): 13 to 35 s each on 8 vCPUs (AMD EPYC, Intel Xeon).", "r²SCAN+rVV10 single point of a molecule in the DFT code, with a search for lower electronic states, 2 runs (2 to 18 atoms): 14 to 77 s each on 8 vCPUs (AMD EPYC, Intel Xeon).", "search for a layer's weakest molecule with the learned potential PET-MAD and D3(BJ), 2 runs (219 to 236 atoms): 98 to 263 s each on 16 vCPUs (AMD EPYC).", "rev-vdW-DF2 single point, with a search for lower electronic states, 10 runs (100 to 236 atoms): 679 to 2,615 s each on 16 vCPUs (AMD EPYC, Intel Xeon).", "optB88-vdW single point, with a search for lower electronic states, 10 runs (100 to 236 atoms): 680 to 3,423 s each on 16 vCPUs (AMD EPYC, Intel Xeon).", "RPBE single point, with a search for lower electronic states, 10 runs (100 to 236 atoms): 497 to 2,884 s each on 16 vCPUs (AMD EPYC, Intel Xeon).", "rev-vdW-DF2 single point of a molecule in the DFT code, with a search for lower electronic states, 2 runs (2 to 18 atoms): 14 to 19 s each on 8 vCPUs (AMD EPYC).", "optB88-vdW single point of a molecule in the DFT code, with a search for lower electronic states, 2 runs (2 to 18 atoms): 14 to 20 s each on 8 vCPUs (AMD EPYC).", "RPBE single point of a molecule in the DFT code, with a search for lower electronic states, 2 runs (2 to 18 atoms): 7 to 11 s each on 8 vCPUs (AMD EPYC).", "r²SCAN+rVV10 single point, with a search for lower electronic states, 3 runs (100 to 219 atoms): 797 to 2,662 s each on 32 vCPUs (AMD EPYC, Intel Xeon)."]}